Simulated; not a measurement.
{"formula": "K2NbCl6", "space_group": "P4/mnc", "property": "magnetic ground state among collinear orders", "method": {"name": "r²SCAN+rVV10", "program": "dft", "known_error": "On insulators without a U in our tests, it told rightly whether a magnet has a net moment or is an antiferromagnet in 124 of 135, missed measured ordered moments by 0.4 μB on average, and gave an order to 9 of 22 that really have none. Its competing phases and elements may have used one too. Put on one zero, their energies agreed within 0.13 meV per atom in nine of ten, but about one magnetic run in fifty ended in another state."}, "notes": ["The moments are spins alone, and a site's is that within a sphere whose radius is about 0.4 of its atom's shortest bond. That holds only a third to three quarters of a 4d or 5d ion's spin.", "Without a U, the gap in r²SCAN+rVV10 of a compound with moments on an open d shell can be several times too narrow."], "caution": "Some of these results are doubtful; see the notes after them.", "values": {"magnetic_order": "ferromagnetic", "kind_of_order_is_decided_in_this_method": false, "net_moment_μB_per_formula_unit": 1.0, "magnetisation_T": 0.049, "site_moments_μB": {"Nb": 0.63}, "list_of_orders_from_another_structure_or_filling": [{"order": "parallel spins", "energy_meV_per_magnetic_atom": 0}, {"order": "spins opposed in all of the Nb–Nb pairs at 6.72 Å, none at 6.79 Å and half at 7.05 Å", "energy_meV_per_magnetic_atom": 0.5}, {"order": "spins opposed in all of the Nb–Nb pairs at 6.72 Å, all at 6.79 Å and half at 7.05 Å", "energy_meV_per_magnetic_atom": 0.5}, {"order": "spins opposed in none of the Nb–Nb pairs at 6.72 Å, all at 6.79 Å and half at 7.05 Å", "energy_meV_per_magnetic_atom": 0.8}]}, "structure": {"cell": {"a": 6.758, "c": 10.37}, "sites": [["K", "4d", 0, 0.5, 0.25], ["Nb", "2a", 0, 0, 0], ["Cl", "4e", 0, 0, 0.2363], ["Cl", "8h", 0.1974, 0.2962, 0]], "relaxed_in": "r²SCAN+rVV10", "starting_structure": "a calculated one from the Materials Project"}, "ground_state": {"method": "r²SCAN+rVV10", "program": "dft", "energy_above_hull_meV_per_atom": 0}, "notes_on_the_results": {"notes": ["By their coarse meshes of k-points, the list's energies can be several meV off.", "The runs in the list of orders had another structure, spin state or filling of the orbitals than the ground state, so their energies don't measure the coupling of its spins.", "The lowest orders that were compared lie within 1 meV per magnetic atom of each other, so in this method the crystal would order only below about 10 K, if at all, unless other pairs of spins couple more strongly.", "The magnetic order is undecided, since the lowest states are too close to rank with confidence. One of them has opposed spins and no net moment, and the values are for another.", "This is the lowest state found from 14 collinear starts. The list's distances and energies, per Nb, are from rougher runs with fewer k-points, on one structure close to the final one. With the two compared states relaxed and with the full k-points, the best other state lies 0.5 meV per Nb higher. In the rougher runs, an opposed order at +1.8 meV per Nb has a gap in r²SCAN+rVV10 that is 0.26 eV wider than parallel spins'. The list leaves out further states, from +0.9 up.", "Parallel spins gain 82 meV per Nb on leaving the crystal's symmetry, under which the electrons share a degenerate level's orbitals equally. That comes from filling some of those orbitals rather than others, together with the distortion, and mostly from the filling if the atoms hardly move.", "A distortion to a lower symmetry strains the crystal by up to 0.5% and shifts atoms by up to 0.01 Å, which is averaged out in the structure that is given."]}}